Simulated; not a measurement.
{"formula": "Hf2Pd3Cu3", "space_group": "R32", "property": "relaxed structure and formation energy", "method": {"name": "r²SCAN", "program": "dft", "known_error": "On alloys and other crystals with few anions or none in our tests, it missed measured formation enthalpies by 0.05 eV per atom and volumes by 1.5% on average. Its competing phases and elements may have used any of our builds. Put on one zero, their energies agreed within 0.13 meV per atom in nine of ten, but about one magnetic run in fifty ended in another state."}, "notes": ["A learned potential took the relaxation's first steps, and DFT finished it. No distortion of lower symmetry was looked for, except any that an order of spins or orbitals brings, so the crystal may be unstable against one.", "The values with spin–orbit coupling rest on a further run, with no atom moved. All the others leave it out.", "The hull is built from a list of measured and predicted phases of these elements, in the same method. Most of those were relaxed by a learned potential and then loosely by DFT, which in a few left the potential's cell as it was.", "In our tests the cohesive energies of 22 transition metals missed by 0.4 eV per atom on average, and a compound carries its elements' errors in proportion.", "The states at the Fermi level are averaged over about 0.1 eV.", "The formation energy is relative to hcp Hf, fcc Pd (ferromagnetic in r²SCAN, unlike the real metal; the moments lower that metal by about 10 meV per Pd atom) and fcc Cu.", "Our list of phases has no other structure of this formula, so none was compared."], "structure": {"cell": {"a": 7.183, "c": 8.1}, "sites": [["Hf", "6c", 0, 0, 0.2667], ["Pd", "9d", 0.7458, 0, 0], ["Cu", "9e", 0.2841, 0, 0.5]], "relaxed_in": "r²SCAN", "before_relaxation": {"source": "a calculated one from the Alexandria database", "space_group": "R32", "cell": {"a": 7.227, "c": 8.228}, "sites": [["Hf", "6c", 0, 0, 0.261], ["Pd", "9d", 0.7425, 0, 0], ["Cu", "9e", 0.2779, 0, 0.5]]}}, "values": {"formation_energy_eV_per_atom": -0.504, "energy_above_hull_meV_per_atom": 50, "cohesive_energy_eV_per_atom": 5.09, "band_gap_eV": 0.0, "states_at_fermi_level_per_eV_per_atom": 0.45, "unenhanced_sommerfeld_coefficient_mJ_per_K2_per_mol_of_atoms": 1.06, "density_g_per_cm3": 11.93, "volume_Å3_per_atom": 15.08, "magnetic_order": "none", "formation_energy_with_spin_orbit_eV_per_atom": -0.505, "band_gap_with_spin_orbit_eV": 0.0, "states_at_fermi_level_with_spin_orbit_per_eV_per_atom": 0.45, "dimensions_of_bonding": 3, "is_polar": false, "nearest_neighbours_Å": {"Pd–Cu": 2.49, "Hf–Cu": 2.71}, "neighbours": {"Hf": "6 Cu (3 at 2.71 and 3 at 2.78 Å) and 6 Pd (3 at 2.78 and 3 at 2.83 Å) [distorted icosahedron]", "Pd": "6 Cu (2 at 2.49, 2 at 2.85 and 2 at 3.11 Å), 4 Hf (2 at 2.78 and 2 at 2.83 Å) and 4 Pd (2 at 2.87 and 2 at 3.16 Å)", "Cu": "6 Pd (2 at 2.49, 2 at 2.85 and 2 at 3.11 Å), 4 Hf (2 at 2.71 and 2 at 2.78 Å) and 2 Cu at 2.77 Å"}, "shortest_distances_of_other_pairs_Å": {"Hf–Hf": 3.78}, "lowest_mixture_of_other_formulas": [{"formula": "Hf2Pd3Cu", "space_group": "P4mm", "share_of_atoms": 0.45, "formation_energy_eV_per_atom": -0.7, "structure_is_from": "OQMD"}, {"formula": "HfPdCu4", "space_group": "F-43m", "share_of_atoms": 0.45, "formation_energy_eV_per_atom": -0.333, "structure_is_from": "OQMD"}, {"formula": "HfPd3", "space_group": "P6_3/mmc", "share_of_atoms": 0.1, "formation_energy_eV_per_atom": -0.881, "structure_is_from": "the Materials Project"}], "energy_above_that_mixture_meV_per_atom": 50}, "notes_on_the_results": {"notes": ["No lower state came from starting with parallel spins."]}, "run_times": {"relaxation_and_ground_state": ["The learned potential PET-MAD, first guess at the structure, which DFT may not use (8 atoms): 11 s on 4 vCPUs (AMD EPYC).", "r²SCAN single point, 5 runs (8 atoms): from 9 s (250 k-points, light settings) to 26 s (864 k-points) on 4 vCPUs (AMD EPYC), summing to 88 s.", "r²SCAN relaxation (8 atoms, 320 k-points, 6 steps): 30 s on 4 vCPUs (AMD EPYC).", "r²SCAN single point with band energies (8 atoms, 500 k-points, bands at 213 k-points): 15 s on 16 vCPUs (AMD EPYC).", "r²SCAN single point with density of states (8 atoms, 175 k-points, 1,400-point k-mesh for the density of states): 25 s on 4 vCPUs (AMD EPYC).", "r²SCAN+SOC single point with density of states (8 atoms, 175 k-points, 1,400-point k-mesh for the density of states): 34 s on 16 vCPUs (AMD EPYC).", "Together these used 23 vCPU-minutes."]}}